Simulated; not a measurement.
{"formula": "V6Al2Sn", "space_group": "C2/m", "property": "magnetic moments under pressure", "method": {"name": "r²SCAN, from cells of slightly less and more volume with the shape and atoms relaxed, at 0 K", "program": "dft", "known_error": "In our tests of r²SCAN on three strongly magnetic metals, the net moment's fall with pressure was within 12% of the measured one in two of them, but three times too small in YFe₂, and in 29 crystals whose d ln m/d ln V was 1 or more, another meta-GGA found no magnetic order in half, and typically differed by a factor of two in the rest."}, "notes": ["r²SCAN can give V, Cr or Mn moments that are too large, or that the real metal lacks, and may then make it far too soft. In one test, on ten metals in which a third or more of the atoms were of those elements and had at least 1 μB, three bulk moduli were 24 to 43% below the measured ones, and the rest within 18%.", "The values leave out spin–orbit coupling.", "The remaining notes are on the crystal's structure and ground state.", "r²SCAN can give a metal moments that are too large, or that the real one lacks, and can choose the wrong order."], "values": {"log_moment_slope_with_log_volume": 6.44, "hydrostatic_bulk_modulus_GPa": 108}, "structure": {"cell": {"a": 12.716, "b": 3.294, "c": 6.821, "beta": 110.14}, "sites": [["V", "4i", 0.1172, 0, 0.6901], ["V", "4i", 0.229, 0, 0.3357], ["V", "4i", 0.3296, 0, 0.9979], ["Al", "4i", 0.4367, 0, 0.6331], ["Sn", "2a", 0, 0, 0]], "relaxed_in": "r²SCAN", "starting_structure": "a calculated one from the Alexandria database"}, "ground_state": {"method": "r²SCAN", "program": "dft", "energy_above_hull_meV_per_atom": 116, "magnetic_order": "antiferromagnetic"}, "notes_on_the_results": {"notes": ["With 2% less and more volume (steps of 0.02 in ln V), and the shape and atoms relaxed, in the same magnetic order, the pressure changes by +2.31 and −2.01 GPa, which is a bulk modulus of 108 GPa. Each 1% of volume changes a by 0.18%, b by 0.52% and c by 0.31%, and the angles too.", "The integral of the spin density's size, which is 0.86 μB per atom, changes by −13.25% when squeezed and by +12.49% when stretched, so d ln m/d ln V is 6.44."]}, "run_times": {"this_property": ["r²SCAN relaxation in a fixed cell, 9 runs (9 atoms, 756 k-points, spin-polarised): from 33 s (2 steps) to 1.8 min (4 steps) on 16 vCPUs, summing to 9.3 min."]}}